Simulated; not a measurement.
{"film": "fluorosilicate glass (SiOF) with 7% F", "guest": "Ti", "method": "Plane-wave PAW DFT in our DFT code, at Γ, in fixed periodic cells with one added atom of the guest. Many starts were proposed by a learned potential, and r²SCAN found every structure here, with a cutoff of 330 eV, coarse grids and a held total spin. Energies are single points at those structures, with a free spin and the program's search for lower electronic states, in r²SCAN, r²SCAN+rVV10 and PBEsol at 570 eV, and in HSE06 and DD-PBE0 at 510 eV. (The cutoffs are smooth, and the program's warnings quote their upper ends, 10% higher.) Another method may prefer another site, spin or path than r²SCAN's. DD-PBE0 is PBE0 with 1/ε∞ of exact exchange, here 0.48. A full shell with a wide gap was tested for a magnetic state only in r²SCAN. There is no spin–orbit coupling, and no thermal or zero-point term. A cell's highest filled and lowest empty Kohn–Sham levels are given where they lie at the guest, shifted for its images, which can put them outside the gap.", "cells": "The film is modelled by 5 periodic cells, with no surface, which were chosen from 12 for a low energy and a wide gap. Each was built from chosen groups, with no dangling bond, by Wooten, Winer and Weaire's bond switching on our own rough springs, at a chosen 2.1 g/cm³, so its chemistry is assumed, and a deposited film has more defects. The learned potential PET-MAD-S 1.6 then relaxed each, with or without a brief anneal, and kept whichever of 50 or more local disturbances lowered it, and r²SCAN+rVV10 relaxed it to zero stress. This record uses 3 of them.", "check_against_measurements": "We found no measured energy of solution or charge level to check these against. Ten ions' bonds in silica, two silicate glasses and As₂Se₃ were a mean of 3.7% from those in X-ray absorption, and mostly too long, which missed our mark of 3%. The measured ions have compensating charges nearby, which these lack, and six are in a glass of another composition.", "known_errors": "Cells scatter by a median 0.14 eV, and in 10 trials another seed's first search moved the stablest energy by a mean of 0.15 eV (each about 6% of a typical one), and at worst by 0.65 eV. In cells four times as large, 9 energies at charge +1 moved by a mean of 0.02 eV (about 1%), 16 at +2 by 0.10 eV (2%), and 10 at higher charges by 0.25 eV (5%), and at worst by 0.53 eV. About a tenth of charged sites have a potential that is centred away from the guest, and can be further off. VASP's r²SCAN, at the same structures, differed from 21 energies of solution by a mean of 0.04 eV (1.5%). A search twice as hard found a site over 0.1 eV lower for 16 of 81 charges, and ended that much higher for 3. Real films have rarer and deeper sites, and other defects, than a few small cells do, and their density may differ.", "film_alone": {"atoms_in_a_cell": {"Si": 36, "F": 8, "O": 68}, "density_g_per_cm3": 2.2, "r²SCAN_permittivity_at_Γ_as_a_median_of_three_cells": {"static": 3.58, "optical": 2.07}, "gap_at_Γ_eV": {"r²SCAN": 6.57, "r²SCAN+rVV10": 6.45, "PBEsol": 5.86, "HSE06": 7.68, "DD-PBE0": 10.86}}, "definitions": "An energy of solution is that of moving one atom from its own crystal (hcp Ti, relaxed in each semilocal method on a dense mesh), or from the vacuum, to the lowest site found in a cell. Any electrons go to or from the middle of that method's gap. A real contact sets another Fermi level, and each eV higher adds the charge × 1 eV, so a negative energy needn't mean that the metal dissolves. A charge is the whole cell's, and needn't be the guest's oxidation state. Its images are corrected by Kumagai and Oba's scheme. Charges from 0 to +3 were tried. A learned potential relaxed over 100 starts in a cell, in its voids and its bonds, and at each charge r²SCAN relaxed the lowest few and some others. The guest replaces no atom, so a slow reaction with the film could end lower. A charge has values only if r²SCAN leaves no loose electron, hole or spin in the film in at least half of the cells, though the film's own bonds may take up or give a pair of electrons. A level under 0 or over the gap lies in a band. Two of the film's atoms count as bonded up to 0.33 Å over their covalent radii's sum, unless both are Si, Ge, B or P and they share two or more N, O or C neighbours. A bond is listed as broken or made only if their distance also changes by over 0.5 Å, and a metal's contacts with metals, Si or Ge aren't listed.", "stablest_charge_at_mid-gap": {"r²SCAN": "+1", "r²SCAN+rVV10": "+1", "PBEsol": "+1", "HSE06": "+2", "DD-PBE0": "+2"}, "its_mean_energy_of_solution_eV": {"from_its_crystal": {"r²SCAN": 1.1, "r²SCAN+rVV10": 0.98, "PBEsol": 1.46}, "from_the_free_atom": {"r²SCAN": -3.55, "r²SCAN+rVV10": -3.9, "PBEsol": -4.36, "HSE06": -3.68, "DD-PBE0": -4.46}}, "references'_moments_μB": {"the_free_atom": {"r²SCAN": 4.0, "r²SCAN+rVV10": 4.0, "PBEsol": 4.0, "HSE06": 2.0, "DD-PBE0": 2.0}}, "mean_charge_levels_over_the_valence_edge_eV": {"r²SCAN": {"+3/+2": 0.21, "+2/+1": 2.97, "+1/0": 4.28}, "r²SCAN+rVV10": {"+3/+2": 0.23, "+2/+1": 2.96, "+1/0": 4.27}, "PBEsol": {"+3/+2": 0.42, "+2/+1": 2.16, "+1/0": 4.16}, "HSE06": {"+3/+2": 0.95, "+2/+1": 4.0, "+1/0": 5.11}, "DD-PBE0": {"+3/+2": 2.56, "+2/+1": 6.53, "+1/0": 6.91}}, "methods_agree_on": {"the_stablest_charge": false, "the_sign_from_its_crystal": true, "the_sign_from_the_free_atom": true}, "by_charge": {"0": {"mean_from_its_crystal_eV": {"r²SCAN": 2.09, "r²SCAN+rVV10": 2.02, "PBEsol": 2.69}, "mean_from_the_free_atom_eV": {"r²SCAN": -2.55, "r²SCAN+rVV10": -2.86, "PBEsol": -3.13, "HSE06": -2.26, "DD-PBE0": -1.88}, "r²SCAN_lowest_sites": {"cell 1": {"from_its_crystal_eV": 2.18, "film's_bonds_changed": {"broken": {"Si–F": 1}}, "neighbours_Å": "F 1.85, O 2.36, O 2.36, O 2.48, Si 2.59, O 2.77", "guest's_Bader_charge_e": 1.44, "cell's_moment_μB": 2.0, "guest's_Hirshfeld_moment_μB": 1.71, "highest_filled_level": {"over_the_film's_valence_edge_eV": 4.89, "share_on_the_guest": 0.8}, "lowest_empty_level": {"over_the_film's_valence_edge_eV": 6.21, "share_on_the_guest": 0.59}, "atoms_within_3.6_Å_of_the_guest_xyz": "F -1.71 0.57 0.42; O 1.81 -0.87 1.24; O -0.71 -2.14 -0.69; O -1.19 -0.20 -2.17; Si 1.72 1.92 -0.20; O -0.34 -2.01 1.88; Si -1.39 -1.82 -2.15; Si -1.14 -2.84 0.74; Si 1.19 -1.88 2.38; O 3.15 1.24 0.44; Si 3.33 -0.28 0.89"}, "cell 2": {"from_its_crystal_eV": 2.12, "film's_bonds_changed": {"broken": {"Si–O": 1, "Si–F": 1}, "made": {"Si–Si": 1}}, "neighbours_Å": "F 1.82, O 1.89, O 2.21", "cell's_moment_μB": 2.0, "guest's_Hirshfeld_moment_μB": 1.78, "highest_filled_level": {"over_the_film's_valence_edge_eV": 4.4, "share_on_the_guest": 0.84}, "lowest_empty_level": {"over_the_film's_valence_edge_eV": 6.35, "share_on_the_guest": 0.73}, "atoms_within_3.6_Å_of_the_guest_xyz": "F -0.39 -0.94 1.52; O 1.14 1.29 -0.77; O -1.45 -0.71 -1.51; O -1.98 1.90 -1.57; Si -2.32 0.50 -2.28; Si 2.63 1.58 -1.29; Si -1.69 -2.37 -1.67; O 2.50 1.25 2.10; O -1.81 -3.02 -0.22"}, "cell 3": {"from_its_crystal_eV": 1.98, "film's_bonds_changed": {"broken": {"Si–F": 1}}, "neighbours_Å": "F 1.85, F 2.31, O 2.35, O 2.53, O 2.63, Si 2.65", "guest's_Bader_charge_e": 1.48, "cell's_moment_μB": 2.0, "guest's_Hirshfeld_moment_μB": 1.71, "highest_filled_level": {"over_the_film's_valence_edge_eV": 4.8, "share_on_the_guest": 0.79}, "lowest_empty_level": {"over_the_film's_valence_edge_eV": 6.22, "share_on_the_guest": 0.76}, "atoms_within_3.6_Å_of_the_guest_xyz": "F 1.53 -0.96 0.42; F -0.95 1.12 -1.79; O -1.27 -1.74 -0.95; O 1.74 1.82 0.21; O 0.88 -1.16 -2.19; Si -0.59 1.07 2.35; Si -0.34 -2.23 -2.23; O -3.21 -0.62 0.37; O 2.89 0.51 -1.72; Si 1.27 2.96 1.30; O 0.61 2.26 2.56; Si -2.83 -1.96 -0.45; Si 3.20 1.33 -0.37; Si 2.48 -0.90 -2.39"}}}, "+1": {"mean_from_its_crystal_eV": {"r²SCAN": 1.1, "r²SCAN+rVV10": 0.98, "PBEsol": 1.46}, "mean_from_the_free_atom_eV": {"r²SCAN": -3.55, "r²SCAN+rVV10": -3.9, "PBEsol": -4.36, "HSE06": -3.53, "DD-PBE0": -3.36}, "r²SCAN_lowest_sites": {"cell 1": {"from_its_crystal_eV": 1.25, "charge_correction_in_that_eV": 0.49, "film's_bonds_changed": {"broken": {"Si–F": 1}}, "neighbours_Å": "F 1.74, O 2.20, O 2.25, O 2.26, Si 2.60", "guest's_Bader_charge_e": 1.79, "cell's_moment_μB": 1.0, "guest's_Hirshfeld_moment_μB": 0.92, "highest_filled_level": {"over_the_film's_valence_edge_eV": 1.72, "share_on_the_guest": 0.85}, "lowest_empty_level": {"over_the_film's_valence_edge_eV": 3.52, "share_on_the_guest": 0.8}, "atoms_within_3.6_Å_of_the_guest_xyz": "F -1.17 0.81 0.99; O -1.12 -0.14 -1.88; O -0.66 -2.09 -0.52; O 1.71 -0.76 1.26; Si 1.72 1.94 -0.16; O -0.34 -1.98 2.05; Si -1.38 -1.79 -1.99; Si -1.13 -2.82 0.92; Si 1.20 -1.79 2.48; O 3.12 1.28 0.49; Si 3.30 -0.24 0.95; O 1.28 3.17 0.81; Si -1.37 0.95 -3.13"}, "cell 2": {"from_its_crystal_eV": 0.79, "charge_correction_in_that_eV": 0.49, "film's_bonds_changed": {"broken": {"Si–O": 1, "Si–F": 1}, "made": {"Si–Si": 1}}, "neighbours_Å": "F 1.79, O 1.80, F 2.17, O 2.18, O 2.22", "guest's_Bader_charge_e": 2.05, "cell's_moment_μB": 1.0, "guest's_Hirshfeld_moment_μB": 0.92, "highest_filled_level": {"over_the_film's_valence_edge_eV": 2.16, "share_on_the_guest": 0.83}, "lowest_empty_level": {"over_the_film's_valence_edge_eV": 3.93, "share_on_the_guest": 0.78}, "atoms_within_3.6_Å_of_the_guest_xyz": "F -1.03 -0.95 1.11; O 1.49 -0.55 -0.87; F 1.07 0.73 1.74; O -0.21 1.87 -1.09; O -1.51 -0.18 -1.62; Si -1.66 1.47 -1.83; Si 3.02 -0.45 -1.41; Si 1.13 2.69 -1.72; O -2.30 2.01 1.60; Si 1.82 -0.08 2.95; O 2.35 2.44 -0.71; Si -1.97 -1.60 -2.37; O -1.19 -2.81 -1.66"}, "cell 3": {"from_its_crystal_eV": 1.26, "charge_correction_in_that_eV": 0.48, "film's_bonds_changed": {"broken": {"Si–F": 1}}, "neighbours_Å": "F 1.74, F 2.21, O 2.27, O 2.29, O 2.42, Si 2.71", "guest's_Bader_charge_e": 1.85, "cell's_moment_μB": 1.0, "guest's_Hirshfeld_moment_μB": 0.93, "highest_filled_level": {"over_the_film's_valence_edge_eV": 1.43, "share_on_the_guest": 0.87}, "lowest_empty_level": {"over_the_film's_valence_edge_eV": 3.14, "share_on_the_guest": 0.8}, "atoms_within_3.6_Å_of_the_guest_xyz": "F 0.99 -1.14 0.85; F -1.09 1.11 -1.58; O -1.35 -1.63 -0.83; O 1.54 1.68 0.21; O 0.80 -1.13 -1.98; Si -0.74 1.07 2.38; Si -0.45 -2.19 -2.13; O 2.79 0.51 -1.72; Si 3.08 1.32 -0.36; Si 1.13 2.91 1.28; O 0.46 2.23 2.55; O -3.36 -0.59 0.46; Si 2.39 -0.90 -2.40; Si -2.93 -1.92 -0.36"}}}, "+2": {"mean_from_its_crystal_eV": {"r²SCAN": 1.42, "r²SCAN+rVV10": 1.24, "PBEsol": 2.23}, "mean_from_the_free_atom_eV": {"r²SCAN": -3.23, "r²SCAN+rVV10": -3.63, "PBEsol": -3.59, "HSE06": -3.68, "DD-PBE0": -4.46}, "r²SCAN_lowest_sites": {"cell 1": {"from_its_crystal_eV": 1.49, "charge_correction_in_that_eV": 1.75, "film's_bonds_changed": "none", "neighbours_Å": "O 2.15, O 2.17, O 2.17, F 2.27, O 2.34", "guest's_Bader_charge_e": 1.65, "cell's_moment_μB": 2.0, "guest's_Hirshfeld_moment_μB": 1.8, "highest_filled_level": {"over_the_film's_valence_edge_eV": 1.01, "share_on_the_guest": 0.86}, "lowest_empty_level": {"over_the_film's_valence_edge_eV": 2.45, "share_on_the_guest": 0.87}, "atoms_within_3.6_Å_of_the_guest_xyz": "O -1.35 1.63 -0.36; O 1.12 -1.85 -0.16; O -0.92 -1.55 1.22; F 1.14 0.47 1.91; O -1.41 -0.38 -1.83; Si 0.01 -2.81 0.68; Si -2.00 1.18 -1.82; Si 2.79 -1.92 -0.40; Si -2.00 2.73 0.74; Si -1.96 -1.38 2.51; O 3.14 -0.80 -1.50"}, "cell 2": {"from_its_crystal_eV": 1.45, "charge_correction_in_that_eV": 1.77, "film's_bonds_changed": "none", "neighbours_Å": "O 2.15, F 2.21, F 2.26, O 2.30, O 2.31, O 2.45, O 2.54", "guest's_Bader_charge_e": 1.64, "cell's_moment_μB": 2.0, "guest's_Hirshfeld_moment_μB": 1.76, "highest_filled_level": {"over_the_film's_valence_edge_eV": 1.27, "share_on_the_guest": 0.86}, "lowest_empty_level": {"over_the_film's_valence_edge_eV": 3.13, "share_on_the_guest": 0.83}, "atoms_within_3.6_Å_of_the_guest_xyz": "O -0.46 -1.30 1.66; F -0.90 1.86 0.80; F -0.70 -0.32 -2.13; O 0.58 -2.19 -0.41; O 2.22 -0.22 0.58; O 1.61 1.52 -1.06; O -2.49 -0.11 -0.53; Si 2.68 0.28 -0.94; Si -0.01 -2.78 1.00; O 2.22 -0.89 -1.94; Si -2.24 0.21 -2.11; Si 1.55 -2.37 -1.76; Si -1.93 1.83 2.07; O -1.14 0.83 3.06; Si -0.84 -0.75 3.22"}, "cell 3": {"from_its_crystal_eV": 1.32, "charge_correction_in_that_eV": 1.72, "film's_bonds_changed": "none", "neighbours_Å": "O 2.24, O 2.25, O 2.30, O 2.30, O 2.33, O 2.35, O 2.36", "guest's_Bader_charge_e": 1.62, "cell's_moment_μB": 2.0, "guest's_Hirshfeld_moment_μB": 1.72, "highest_filled_level": {"over_the_film's_valence_edge_eV": 1.42, "share_on_the_guest": 0.86}, "lowest_empty_level": {"over_the_film's_valence_edge_eV": 3.6, "share_on_the_guest": 0.82}, "atoms_within_3.6_Å_of_the_guest_xyz": "O -0.73 -1.95 0.84; O 1.58 -1.60 0.12; O 2.13 0.83 0.27; O -1.79 1.41 0.32; O -0.58 0.46 2.21; O 0.62 0.80 -2.12; O -1.34 -0.64 -1.84; Si -2.16 0.71 1.77; Si 2.81 -0.59 -0.24; Si -0.93 0.71 -2.69; Si 0.70 -2.79 0.87; O -2.88 -0.70 1.49; Si -2.38 -2.13 0.90; O 0.98 3.15 0.50; O -1.83 1.93 -2.19; O 2.90 -0.49 -1.84; Si -2.18 2.59 -0.76; Si 2.41 2.43 0.63; Si 2.04 0.40 -2.87"}}}, "+3": {"mean_from_its_crystal_eV": {"r²SCAN": 4.49, "r²SCAN+rVV10": 4.23, "PBEsol": 4.74}, "mean_from_the_free_atom_eV": {"r²SCAN": -0.15, "r²SCAN+rVV10": -0.64, "PBEsol": -1.08, "HSE06": -0.78, "DD-PBE0": -1.59}, "r²SCAN_lowest_sites": {"cell 1": {"from_its_crystal_eV": 4.66, "charge_correction_in_that_eV": 3.98, "film's_bonds_changed": "none", "neighbours_Å": "O 2.01, O 2.09, O 2.09, O 2.10, O 2.15, O 2.21", "guest's_Bader_charge_e": 2.06, "cell's_moment_μB": 1.0, "guest's_Hirshfeld_moment_μB": 0.91, "highest_filled_level": {"over_the_film's_valence_edge_eV": -1.86, "share_on_the_guest": 0.84}, "lowest_empty_level": {"over_the_film's_valence_edge_eV": -0.48, "share_on_the_guest": 0.81}, "atoms_within_3.6_Å_of_the_guest_xyz": "O -0.49 1.26 -1.49; O 1.91 0.61 0.58; O -0.40 -1.23 1.65; O -0.24 1.51 1.43; O -1.32 -1.61 -0.52; O 0.56 -0.91 -1.93; Si 1.35 1.37 1.99; Si 0.39 0.53 -2.78; Si -0.40 -2.28 -1.76; Si -1.67 -2.16 1.02; O 1.27 0.22 3.11; Si 0.40 -1.15 3.15; Si -1.67 2.51 -1.71; Si -1.62 1.93 2.38; O -2.50 0.60 2.47"}, "cell 2": {"from_its_crystal_eV": 4.58, "charge_correction_in_that_eV": 4.07, "film's_bonds_changed": "none", "neighbours_Å": "F 2.02, O 2.05, O 2.06, O 2.10, O 2.15, O 2.21", "guest's_Bader_charge_e": 2.08, "cell's_moment_μB": 1.0, "guest's_Hirshfeld_moment_μB": 0.93, "highest_filled_level": {"over_the_film's_valence_edge_eV": -1.74, "share_on_the_guest": 0.83}, "lowest_empty_level": {"over_the_film's_valence_edge_eV": -0.57, "share_on_the_guest": 0.84}, "atoms_within_3.6_Å_of_the_guest_xyz": "F -1.38 -1.23 -0.82; O 0.51 0.85 -1.80; O 0.50 -1.71 1.03; O -1.33 1.51 -0.58; O -1.40 0.44 1.57; O 1.55 -1.16 -1.08; Si 1.33 -0.41 -2.54; Si -2.43 1.45 0.67; Si 1.48 -2.51 -0.13; Si -0.75 1.96 -2.09; Si -0.56 -2.51 2.12; Si -2.38 -2.52 -0.30; O -1.88 -2.71 1.21; Si -1.48 0.02 3.21"}, "cell 3": {"from_its_crystal_eV": 4.24, "charge_correction_in_that_eV": 3.91, "film's_bonds_changed": "none", "neighbours_Å": "O 2.02, O 2.04, O 2.10, O 2.11, O 2.16, O 2.20", "guest's_Bader_charge_e": 2.04, "cell's_moment_μB": 1.0, "guest's_Hirshfeld_moment_μB": 0.91, "highest_filled_level": {"over_the_film's_valence_edge_eV": -1.52, "share_on_the_guest": 0.84}, "lowest_empty_level": {"over_the_film's_valence_edge_eV": -0.1, "share_on_the_guest": 0.79}, "atoms_within_3.6_Å_of_the_guest_xyz": "O 1.65 0.77 0.87; O -0.79 -1.33 1.34; O -1.31 1.24 -1.06; O 0.07 -0.38 -2.07; O 1.75 -1.16 -0.51; O -1.44 1.02 1.32; Si 2.89 -0.20 0.24; Si -1.72 -0.29 2.34; Si 1.49 -1.29 -2.17; Si -2.48 1.56 0.10; Si -0.94 0.83 -2.66; Si -0.99 -3.03 1.19; Si 1.81 2.03 2.05; O -1.49 -3.24 -0.30"}}}}, "run_times": ["the guest's starting places, by geometry alone, 3 runs: 27 to 29 s each on 4 vCPUs (Intel Xeon).", "relaxations with a learned potential, and not DFT, 24 runs (113 atoms): 5 to 29 s each on one shared H100.", "relaxations at each charge, in r²SCAN at the searches' cutoff, in our DFT code, 3 runs (113 atoms): 168 to 192 s each on one H100.", "single points in r²SCAN, then r²SCAN+rVV10, then PBEsol, with the search for lower states, in our DFT code, 15 runs (112 to 113 atoms): 63 to 401 s each on 8 vCPUs (AMD EPYC, AMD EPYC 9755, Intel Xeon Platinum 8488C).", "single points in HSE06, then DD-PBE0, with the search for lower states, in our DFT code, 3 runs (112 atoms): 13 to 17 s each on one H200.", "single points in HSE06, then DD-PBE0, with the search for lower states, in our DFT code, 12 runs (113 atoms): 29 to 52 s each on one H100.", "relaxations of the film with the guest taken out, in r²SCAN at the searches' cutoff, in our DFT code, 3 runs (112 atoms): 304 to 473 s each on 4 vCPUs (AMD EPYC 9755).", "relaxations at each charge, in r²SCAN at the searches' cutoff, in our DFT code, 2 runs (113 atoms): 665 to 1,738 s each on 4 vCPUs (AMD EPYC 9755).", "single points in r²SCAN, with the search for lower states, in our DFT code (112 atoms): 180 s on 8 vCPUs (AMD EPYC 9755).", "the free atom in r²SCAN, in our DFT code (1 atoms): 245 s on 8 vCPUs (AMD EPYC).", "the free atom in r²SCAN+rVV10, in our DFT code (1 atoms): 95 s on 8 vCPUs (AMD EPYC).", "the free atom in PBEsol, in our DFT code (1 atoms): 60 s on 8 vCPUs (AMD EPYC).", "the free atom in HSE06, in our DFT code (1 atoms): 80 s on 8 vCPUs (AMD EPYC).", "the free atom in DD-PBE0, in our DFT code (1 atoms): 191 s on 8 vCPUs (AMD EPYC).", "the guest's own crystal, relaxed in r²SCAN, in our DFT code (2 atoms): 14 s on 8 vCPUs (AMD EPYC).", "the guest's own crystal, relaxed in r²SCAN+rVV10, in our DFT code (2 atoms): 18 s on 8 vCPUs (AMD EPYC).", "the guest's own crystal, relaxed in PBEsol, in our DFT code (2 atoms): 10 s on 8 vCPUs (AMD EPYC)."]}